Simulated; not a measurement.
{"formula": "SrYFe2O6", "space_group": "Pmn2_1", "property": "Bader charges", "method": {"name": "r²SCAN+U (U = 2.5 eV on Fe), with Bader's analysis of the density", "program": "our DFT code", "known_error": "In our tests on over 100 crystals, our DFT code's and VASP's mean charges of an element differed by 0.01 e in the median, and by about 0.3 e at most, in perchlorates, where our DFT code's match a calculation with all the electrons."}, "notes": ["A Bader charge is not an oxidation state: in a salt it's usually smaller, and in an alloy it also counts how the atoms share the space.", "Our own script averages the atoms' charges, and gives any maximum of the density on a bond between two like atoms of a non-metal or metalloid to those atoms.", "Electrons between the atoms, as in an electride, count as an atom's unless the density has a maximum there.", "The remaining notes are on the crystal's structure and ground state.", "r²SCAN+U can choose the wrong magnetic order, or give one to a crystal that really has none."], "caution": "The crystal's structure or ground state is in some doubt; see the notes after the results.", "values": {"mean_charges_e": {"Sr": 1.61, "Y": 2.25, "Fe": 1.92, "O": -1.28}, "mean_basin_volumes_Å3": {"Sr": 14.7, "Y": 12.4, "Fe": 7.1, "O": 12.1}}, "structure": {"cell": {"a": 7.606, "b": 5.568, "c": 5.39}, "sites": [["Sr", "2a", 0, 0.2224, 0], ["Y", "2a", 0, 0.684, 0.4806], ["Fe", "4b", 0.2491, 0.7618, 0.9935], ["O", "2a", 0, 0.2749, 0.5474], ["O", "2a", 0, 0.7665, 0.8969], ["O", "4b", 0.2012, 0.9442, 0.2977], ["O", "4b", 0.2191, 0.4725, 0.2245]], "relaxed_in": "r²SCAN+U (U = 2.5 eV on Fe)", "starting_structure": "a guess, made by putting other elements into another crystal's structure, and relaxing or resizing it with learned potentials"}, "ground_state": {"method": "r²SCAN+U", "program": "our DFT code", "energy_above_hull_meV_per_atom": 36, "magnetic_order": "antiferromagnetic"}, "notes_on_the_results": {"notes": ["The remaining notes are on the crystal's structure and ground state.", "The crystal comes out as a metal with its U, which suits insulators: a U favours moments, and an order of charges or orbitals that would open a gap can be missed."]}, "run_times": {"this_property": ["Our DFT code, r²SCAN+U single point with Bader charges (40 atoms, 210 k-points, spin-polarised): 3.8 min on 16 vCPUs (Intel Xeon)."]}}